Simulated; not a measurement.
{"formula": "Co3RuGa4", "space_group": "Pmmm", "property": "magnetocrystalline anisotropy and orbital moments", "method": {"name": "r²SCAN with spin–orbit coupling, in the projected form, by second variation, summed by tetrahedra", "program": "dft", "known_error": "On 20 ferromagnetic metals in our tests, given their measured structures and orders, it had the measured easy direction for 16 and the anisotropy constant within a factor of two for 10, but another order can reverse its sign. r²SCAN has no unique form for spins that can tilt. On 60 random magnets with small cells, in the DFT code but with smearing, older PAW data and coarser k-meshes, the spin–orbit part in its multicollinear form, which we trust less, differed from the projected form's by a median of 21%, and had the other sign for 6. In the projected form, second variation came within 10% of self-consistent runs for 56 of the 58 of those that had both."}, "notes": ["The anisotropy is for 0 K, and includes the dipolar energy. We haven't tested the orbital moments against measurements.", "The remaining notes are on the crystal's structure and ground state.", "r²SCAN puts the magnetic metals Cr, Fe and Co too low in energy beside many of their compounds, so one that has been made can seem unstable, most of all where that element is among its competing phases.", "r²SCAN can give a metal moments that are too large, or that the real one lacks, and can choose the wrong order."], "structure": {"cell": {"a": 2.985, "b": 4.046, "c": 8.093}, "sites": [["Co", "1a", 0, 0, 0], ["Co", "2r", 0, 0.5, 0.2406], ["Ru", "1c", 0, 0, 0.5], ["Ga", "1f", 0.5, 0.5, 0], ["Ga", "1h", 0.5, 0.5, 0.5], ["Ga", "2s", 0.5, 0, 0.2437]], "relaxed_in": "r²SCAN", "starting_structure": "a calculated one from the Alexandria database"}, "values": {"anisotropy_constant_MJ_per_m3": 0.32, "anisotropy_energy_meV_per_magnetic_atom": 0.065, "easy_axis": "a", "hard_axis": "b", "direction_is_clear_of_the_k_point_error": true, "orbital_moments_μB": {"spins along a": {"Co1": 0.046, "Co2": 0.036}, "spins along c": {"Co1": 0.046, "Co2": 0.037}}}, "ground_state": {"method": "r²SCAN", "program": "dft", "energy_above_hull_meV_per_atom": 28, "magnetic_order": "antiferromagnetic"}, "notes_on_the_results": {"notes": ["In the calculated order, spins are opposed in all of the Co1–Co2 pairs at 2.81 Å and in none of the Co1–Co1 pairs at 2.98 Å. An element's sites are numbered as they come in the structure. The real crystal's pattern can be another.", "Spin–orbit coupling is added to the collinear state by second variation. In r²SCAN the spin moments within atomic spheres are Co1 ±0.93, Co2 ±0.84 μB.", "The easiest direction is a. Spins along c cost 0.065 meV per magnetic atom more, and along b, the hardest, 0.104. The barrier between the first two is K = 0.321 MJ/m³, to within about 0.018 from the k-points and how they are summed.", "In meV per magnetic atom, the energy along c less that along a is made of +0.060 from spin–orbit coupling in second variation with smearing, +0.000 from removing the smearing and +0.005 from the dipolar fields between the atoms (without a sample's shape). Half the change in each element's spin–orbit energy is Co +0.080, Ru −0.024, Ga +0.002. That splits what two elements cause together equally between them, and would add up to the first part if second order were exact.", "Orbital moments are means over a site's atoms, projected on orthogonalised (Löwdin) atomic orbitals, in second variation, and positive where parallel to the atom's spin.", "The dipolar part is summed over the spin density of the run without spin–orbit coupling. It leaves out each atom's field on itself, taking an atom to be all the points that lie nearest to it. With touching spheres as the atoms, it would be +0.004 meV per magnetic atom, in place of +0.005.", "In its projected form, r²SCAN sees the spin density only along the direction that is being tested, so a tilt of the spins away from that direction has no exchange field.", "The finest k-mesh has 1,600 points. The directions' energies are summed on it by tetrahedra, which have no smearing but converge more slowly with the k-mesh. The density, the spin and orbital moments and the elements' shares have a Gaussian smearing of 0.1 eV. The PAW data and the cutoff, of 561 eV, are the defaults of the DFT code."]}, "run_times": {"this_property": ["r²SCAN single point (16 atoms, 200 k-points, spin-polarised): 32 s on 8 vCPUs (Intel Xeon).", "NumPy and SciPy, dipolar sum over the spin density: 7 s on 8 vCPUs (Intel Xeon).", "r²SCAN single point with force-theorem magnetic anisotropy, continued from the converged state (16 atoms, 200 k-points, 1,600-point k-mesh for the non-self-consistent bands, spin-polarised): 4.7 min on 8 vCPUs (Intel Xeon).", "Together these used 43 vCPU-minutes."]}}